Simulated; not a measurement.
{"formula": "Nb2FeCoIr2Zn2", "space_group": "P-4m2", "property": "electric field gradients and quadrupole couplings", "method": {"name": "r²SCAN", "program": "dft", "known_error": "These runs use the DFT code's usual PAW data, as the ground state did."}, "notes": ["The gradients are for atoms at rest. Vzz is the tensor's principal value of largest size. A coupling is the size of eQVzz/h, for the isotope's tabulated quadrupole moment Q (Stone, IAEA, INDC(NDS)-0833, 2021). A site's number counts its element's sites in the structure's order.", "Spin–orbit coupling is left out, which can move the gradients at and beside Ir. In our tests it moved some heavy elements' by next to nothing, and Bi's in Bi₂Se₃ by over half.", "The gradients are those of the magnetic state, whose order, uneven filling of the orbitals or slight distortion can give a site a gradient or an asymmetry that the structure's symmetry forbids. Where it makes a site's atoms differ, the largest is given. An NQR line leaves out the hyperfine field of that order, which would split it.", "The remaining notes are on the crystal's structure and ground state.", "r²SCAN puts the magnetic metals Cr, Fe and Co too low in energy beside many of their compounds, so one that has been made can seem unstable, most of all where that element is among its competing phases.", "r²SCAN can give a metal moments that are too large, or that the real one lacks, and can choose the wrong order."], "caution": "Some of these results are doubtful; see the notes after them.", "structure": {"cell": {"a": 4.326, "c": 6.095}, "sites": [["Nb", "2g", 0, 0.5, 0.2495], ["Fe", "1a", 0, 0, 0], ["Co", "1c", 0.5, 0.5, 0.5], ["Ir", "1b", 0.5, 0.5, 0], ["Ir", "1d", 0, 0, 0.5], ["Zn", "2g", 0, 0.5, 0.7484]], "relaxed_in": "r²SCAN", "starting_structure": "a calculated one from the Open Quantum Materials Database"}, "values": {"sites": {"Nb": {"Vzz_1e21_V_per_m2": -0.59, "asymmetry": 0.76, "isotope": "93Nb", "quadrupole_coupling_size_MHz": 4.6, "highest_NQR_line_MHz": 0.729}, "Fe": {"Vzz_1e21_V_per_m2": -0.93, "asymmetry": 0.4}, "Co": {"Vzz_1e21_V_per_m2": -0.65, "asymmetry": 0.46, "isotope": "59Co", "quadrupole_coupling_size_MHz": 6.56, "highest_NQR_line_MHz": 1.38}, "Ir1": {"Vzz_1e21_V_per_m2": 1.4, "asymmetry": 0.82, "Vzz_axis": "along c", "isotope": "191Ir", "quadrupole_coupling_size_MHz": 27.6, "highest_NQR_line_MHz": 15.3}, "Ir2": {"Vzz_1e21_V_per_m2": -1.63, "asymmetry": 0.52, "Vzz_axis": "along c", "isotope": "191Ir", "quadrupole_coupling_size_MHz": 32.2, "highest_NQR_line_MHz": 16.8}, "Zn": {"Vzz_1e21_V_per_m2": 0.24, "asymmetry": 0.15, "isotope": "67Zn", "quadrupole_coupling_size_MHz": 0.719, "highest_NQR_line_MHz": 0.215}}}, "ground_state": {"method": "r²SCAN", "program": "dft", "energy_above_hull_meV_per_atom": 69, "magnetic_order": "antiferromagnetic"}, "notes_on_the_results": {"notes": ["At Ir1, a coarser mesh of k-points changes the gradient by 9%.", "At Ir2, a coarser mesh of k-points changes the gradient by 11%.", "By Löwdin's projections in the DFT code, Ir1's d orbitals hold 8.09 electrons, and dxy + dx²−y² − (dxz + dyz)/2 − dz² is 0.00, with z along the axis of Vzz; Ir2's d orbitals hold 8.11 electrons, and dxy + dx²−y² − (dxz + dyz)/2 − dz² is +0.01, with z along the axis of Vzz. These counts move charge from anions to cations, so they compare only between sites with like neighbours, and to about 0.03 electron. A positive imbalance makes Vzz more positive, but uneven p orbitals, which aren't counted, often outweigh it.", "The gradient at Ir1 and Ir2 is less sure than the known error says.", "At Nb, Fe, Co and Zn, a coarser mesh of k-points may change the gradient by up to a quarter, or by 0.04 × 10²¹ V/m² where it is small.", "Where the asymmetry is near 1, Vzz's sign and axis say little.", "The remaining notes are on the crystal's structure and ground state.", "In its magnetic order, a distortion strains the crystal by up to 0.3%, which is averaged out in the structure that is given."]}, "run_times": {"this_property": ["r²SCAN single point with electric field gradients (16 atoms, 896 k-points, spin-polarised): 3.3 min on 16 vCPUs (Intel Xeon).", "r²SCAN single point with electric field gradients on a coarser k-mesh as a check (16 atoms, 392 k-points, spin-polarised): 2.9 min on 16 vCPUs (Intel Xeon).", "r²SCAN single point (16 atoms, 384 k-points, spin-polarised): 2.3 min on 16 vCPUs (AMD EPYC).", "Together these used 2.3 vCPU-hours."]}}